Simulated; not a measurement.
{"formula": "Mo15S19", "space_group": "P6_3/m", "property": "core-level shift in X-ray photoemission", "of": {"line": "S 2p", "reference": "2H-TaS₂, in space group 194"}, "method": {"name": "r²SCAN without spin–orbit coupling, with a core electron lifted to the Fermi level on one atom in a supercell of 68 atoms, and the valence electrons relaxed (ΔSCF). Our own script subtracts the reference crystal's result", "program": "VASP 6.6.1", "known_error": "Our only tests on magnets were ten lines of Fe, Co, Ni, NiO, Co₃Sn₂S₂, CuBi₂O₄ and VN (to which r²SCAN gives moments), of which divalent Cu's lay 1.5 eV below the measured one, and the others from 0.7 below to 0.4 above, while in ionic oxides without moments most lines were about 1 eV too high."}, "notes": ["The sites of S are numbered as the structure lists them, and a value without a site is the mean over its atoms.", "A positive shift is a higher binding energy than the reference's. The initial-state part is from the level's depth in the ground state, and the screening part is positive where the hole is screened less well than in the reference. Satellites, vibrations and surfaces are left out.", "The level's depth is from the crystal's own cell, and the screening part from two runs of the supercell with the same settings, with the hole and without. There the hole's atom is a species of its own, and the others may have softer PAW files.", "The reference was calculated at its measured structure."], "caution": "The crystal's structure or ground state is in some doubt; see the notes after the results.", "values": {"binding_energy_from_the_fermi_level_eV": 161.28, "binding_energy_shift_eV": 0.47, "initial_state_part_eV": 0.57, "screening_part_eV": -0.1, "binding_energy_from_the_fermi_level_by_site_eV": {"S1": 160.79, "S2": 160.83, "S3": 160.89, "S4": 161.54, "S5": 161.53}, "binding_energy_shift_by_site_eV": {"S1": -0.02, "S2": 0.02, "S3": 0.08, "S4": 0.73, "S5": 0.72}, "initial_state_part_by_site_eV": {"S1": 0.17, "S2": 0.11, "S3": 0.17, "S4": 0.79, "S5": 0.85}, "screening_part_by_site_eV": {"S1": -0.19, "S2": -0.09, "S3": -0.09, "S4": -0.07, "S5": -0.13}, "counted_from": "the Fermi level", "reference_counted_from": "the Fermi level"}, "structure": {"cell": {"a": 9.248, "c": 19.111}, "sites": [["Mo", "6h", 0.161, 0.5053, 0.25], ["Mo", "12i", 0.0157, 0.1738, 0.0632], ["Mo", "12i", 0.1733, 0.6814, 0.1302], ["S", "4e", 0, 0, 0.1598], ["S", "4f", "1/3", "2/3", 0.0337], ["S", "6h", 0.0392, 0.6896, 0.25], ["S", "12i", 0.0158, 0.3793, 0.1434], ["S", "12i", 0.0264, 0.3147, 0.5468]], "relaxed_in": "r²SCAN", "starting_structure": "a measured one from the Crystallography Open Database"}, "ground_state": {"method": "r²SCAN", "program": "our DFT code", "energy_above_hull_meV_per_atom": 73, "magnetic_order": "ferromagnetic", "kind_of_order_is_decided_in_this_method": false}, "notes_on_the_results": {"notes": ["The spins were started in the crystal's ferromagnetic order. The reference, 2H-TaS₂, is calculated with no moments allowed, so any shift includes what the moments themselves do.", "The remaining notes are on the crystal's structure and ground state.", "The magnetic order is undecided, since the lowest states are too close to rank with confidence. DFT often gives a metal weak moments that the real one lacks, so this one's may not be real."]}, "run_times": {"this_property": ["VASP, r²SCAN ground state with its core levels, 2 runs: 26 s (6 atoms, 900 k-points) and 3.0 h (68 atoms, 81 k-points, spin-polarised) on 16 vCPUs (Intel Xeon).", "VASP, r²SCAN ΔSCF core-level binding energy from a ground state and a core-hole run, 6 runs: from 13 min (54 atoms, 48 k-points) to 2.2 h (68 atoms, 32 k-points, spin-polarised) on 16 vCPUs, summing to 8.0 h.", "Together these used 176 vCPU-hours.", "Its runs, timed or not, include those on its reference."]}}